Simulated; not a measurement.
{"formula": "Si2H2S3", "space_group": "P-42_1c", "property": "electric field gradients and quadrupole couplings", "method": {"name": "r²SCAN+rVV10", "program": "dft", "known_error": "In our tests on 74 crystals, 83 quadrupole couplings of various elements lay typically 10% from the measured ones, and within 25% four times in five, though small ones can be far off."}, "notes": ["The gradients are for atoms at rest. Vzz is the tensor's principal value of largest size. A coupling is the size of eQVzz/h, for the isotope's tabulated quadrupole moment Q (Stone, IAEA, INDC(NDS)-0833, 2021). A site's number counts its element's sites in the structure's order.", "Our tests had no ²H.", "The remaining notes are on the crystal's structure and ground state.", "In a crystal of molecules, the gap in r²SCAN+rVV10 was typically 35 to 45% narrower than by G₀W₀ in our tests."], "structure": {"cell": {"a": 7.661, "c": 8.725}, "sites": [["Si", "8e", 0.0664, 0.2083, 0.1341], ["H", "8e", 0.1112, 0.3593, 0.2312], ["S", "4c", 0, 0, 0.2862], ["S", "8e", 0.1503, 0.706, 0.9984]], "relaxed_in": "r²SCAN+rVV10", "starting_structure": "a calculated one from the Materials Project"}, "values": {"sites": {"Si": {"Vzz_1e21_V_per_m2": -4.64, "asymmetry": 0.02}, "H": {"Vzz_1e21_V_per_m2": 1.38, "asymmetry": 0.01, "isotope": "2H", "quadrupole_coupling_size_MHz": 0.095, "highest_NQR_line_MHz": 0.072}, "S1": {"Vzz_1e21_V_per_m2": -14.5, "asymmetry": 0.43, "Vzz_axis": "at right angles to c", "isotope": "33S", "quadrupole_coupling_size_MHz": 24.4, "highest_NQR_line_MHz": 12.5}, "S2": {"Vzz_1e21_V_per_m2": -14.1, "asymmetry": 0.39, "Vzz_axis": "at 90° to its shortest bond (to Si)", "isotope": "33S", "quadrupole_coupling_size_MHz": 23.7, "highest_NQR_line_MHz": 12.1}}}, "ground_state": {"method": "r²SCAN+rVV10", "program": "dft", "energy_above_hull_meV_per_atom": 0, "magnetic_order": "none"}, "notes_on_the_results": {"notes": ["By Löwdin's projections, S1's p orbital along the axis of Vzz holds 1.80 electrons, and the two across it 1.39 each on average; S2's p orbital along the axis of Vzz holds 1.80 electrons, and the two across it 1.40 each on average. These counts move charge from anions to cations, so they compare only between sites with like neighbours, and to about 0.03 electron. In our tests such counts followed large changes of a gradient, but not always those of about 10%.", "The remaining notes are on the crystal's structure and ground state.", "An estimate puts this formula's other structure higher. It rests on a stored DFT result in the DFT code's r²SCAN, shifted by a fit to the scale of the DFT code's r²SCAN+rVV10. Only the shift depends on a structure that a learned potential relaxed."]}, "run_times": {"this_property": ["r²SCAN+rVV10 single point with electric field gradients (28 atoms, 5×5×5 k-mesh): 9 s on 16 vCPUs (AMD EPYC).", "r²SCAN+rVV10 single point (28 atoms, 5×5×5 k-mesh): 11 s on 16 vCPUs (AMD EPYC).", "Together these used 5.3 vCPU-minutes."]}}